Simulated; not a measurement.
{"property": "migration barrier, by several methods", "host": "ZnO", "host_structure": "wurtzite", "defect": "interstitial Al", "charge": 3, "unpaired_electrons": 0, "definition": "The highest point of the lowest path that was found on which the guest can travel without end in at least one direction, counted from the defect's lowest form (a form is a relaxed local minimum), at a fixed charge and spin. As for diffusion in equilibrium, the path needn't pass through that form, though a guest that starts there has to get out of it first. The guest may take a host atom's site while that atom stays beside it (within 3.3 Å for the lowest form, unless the path has a lower one, and about 4.7 Å on the way, or 0.3 Å more in the larger cell). It leaves out the energy to form the defect, and any trapping at others. That path is r²SCAN's, for travel within the (0 0 1) plane. A rough first look in r²SCAN tried the charges +3 and +1, and set aside +1, for which it had no lowest form that held its carriers. This one was taken as the only one left. It needn't be the stable one at a given Fermi level.", "in_every_method": "The structures are r²SCAN's, in fixed supercells on the host's r²SCAN lattice, and the other methods' values are at those. A method shares the doubts of those that it builds on. There is no zero-point, thermal or spin–orbit term, and the two functionals have no added dispersion term. The values are for supercells with no spin polarisation, and a state with opposite moments on two parts of the defect can be lower. A charged cell has a uniform background, and no correction, which would nearly cancel in a barrier.", "check_against_measurements": "The only measured barriers of interstitials in oxides were of H, Li and He in TiO₂, SnO₂ and In₂O₃. The methods agreed far better with each other than with those. The search can miss a lower form or path, which no later method would mend, and a measured barrier can include trapping or be along a harder direction.", "methods": [{"method": "r²SCAN", "program": "dft", "how": "Plane-wave PAW DFT, on the host's r²SCAN lattice, with the supercell fixed and all atoms free. Forms were relaxed from many starts and joined by climbing-image elastic bands, in r²SCAN at 420 eV, in 96 sites with one mean-value k-point. The search then went on from its low forms and hops in 300 sites with one mean-value k-point. In all it took 148 relaxations and 131 bands in r²SCAN. r²SCAN's barrier is from single points on the deciding structures, at 520 eV with 2×2×2 k-points. Those runs were made earlier, and aren't among the times below.", "known_error": "It missed 5 measured barriers in oxides by 0.42 eV on average (at worst 1.16 too low).", "doubts": ["Some of these results are doubtful; see the notes after them."], "barrier_eV": 1.61, "notes_on_the_results": {"doubts": ["In r²SCAN a form with the displaced host atom further from the guest, or the host further rearranged, lies up to 0.3 eV below the lowest compact form. It isn't the zero here, so the barrier may be too low by that much, or the defect may break up before it travels."]}}, {"method": "HSE06", "program": "dft", "how": "r²SCAN's value, plus the change from r²SCAN to HSE06 in self-consistent single points, in 96 sites at 520 eV with one mean-value k-point.", "known_error": "It missed 5 measured barriers in oxides by 0.44 eV on average (at worst 1.17 too low).", "barrier_eV": 1.65}, {"method": "RPA+ on r²SCAN's orbitals", "program": "dft", "how": "r²SCAN's value, plus the change from r²SCAN to exact exchange with random-phase correlation and a local short-range correction, evaluated once on r²SCAN's orbitals. That is for the whole cell of 96 sites at 500 eV, without the cores' correlation, at the one k-point (½, ½, 0).", "known_error": "It missed 5 measured barriers in oxides by 0.47 eV on average (at worst 1.16 too low). Another k-point moved its change by up to 0.24 eV in a test with a small gap, and by 0.03 or less in four others.", "barrier_eV": 1.7, "each_run_with_its_scf": ["34.3 minutes on 32 vCPUs, with 29 GiB", "32.9 minutes on 32 vCPUs, with 29 GiB"]}, {"method": "RPA+ on HSE06's orbitals", "program": "dft", "how": "HSE06's value, plus the change from HSE06 to exact exchange with random-phase correlation and a local short-range correction, evaluated once on HSE06's orbitals. That is for the whole cell of 96 sites at 500 eV, without the cores' correlation, at the one k-point (½, ½, 0).", "known_error": "It missed 5 measured barriers in oxides by 0.47 eV on average (at worst 1.16 too low). Other k-points moved its change by up to 0.05 eV in five hops in Si and Ge.", "barrier_eV": 1.7, "each_run_with_its_scf": ["36.4 minutes on 32 vCPUs, with 38 GiB", "42.3 minutes on 32 vCPUs, with 38 GiB"]}, {"method": "CCSD(T) embedded in RPA+", "program": "dft", "how": "The value in RPA+ on HSE06's orbitals, plus the change when coupled cluster with singles, doubles and perturbative triples replaces it for 66 electrons on and around 1 Al, 1 Zn and 7 O, in the same cell and at the same k-point. It keeps about 8 to 11 virtual natural orbitals for each occupied one, with an MP2 correction for more. The rest of the crystal stays in RPA+.", "known_error": "It missed 5 measured barriers in oxides by 0.46 eV on average (at worst 1.13 too low). A larger region or more virtual orbitals moved it by up to 0.03 eV in five simple closed-shell hops.", "barrier_eV": 1.68, "each_run_with_its_scf_and_rpa": ["92.8 minutes on 32 vCPUs, with 42 GiB", "104.2 minutes on 32 vCPUs, with 42 GiB"]}], "warnings_in_those_runs": {"correlation_precision": "With these settings, the correlated method runs partly below double precision."}, "structures": {"about": "r²SCAN's places in the smaller cell, in Å, of the atoms near the change, at the minimum and then at the saddle, where like atoms are paired by nearness. The saddle needn't lie beside the minimum, so the arrows needn't show a single hop, and an atom's periodic image may be nearer to the guest than the place that is shown. A star marks CCSD(T)'s region.", "unit_cell_ang": [[3.235, 0.0, 0.0], [-1.618, 2.802, 0.0], [0.0, 0.0, 5.211]], "supercell_ang": [[0.0, 0.0, 10.422], [0.0, 11.207, 0.0], [-9.705, -5.603, 0.0]], "atoms": ["Al* 0.00 0.00 0.00 → -0.70 -0.58 0.45", "Zn* -0.46 1.84 -1.94 → -0.15 1.39 -1.54", "O* 0.01 0.03 1.78 → -0.07 -0.02 1.97", "O* -0.02 -1.64 -0.70 → -0.10 -1.77 -0.67", "O* -1.44 0.95 -0.50 → -1.54 0.74 -0.37", "O* 1.37 0.93 -0.75 → 1.64 1.06 -0.91", "O* -1.55 2.81 -3.36 → -1.61 2.85 -3.38", "O* -0.05 0.21 -3.32 → -0.01 0.20 -3.23", "O* -0.07 3.65 -0.89 → -0.08 3.50 -0.84", "O -1.61 -2.75 1.78 → -1.53 -2.48 1.66", "Zn -1.87 0.88 -3.73 → -1.83 0.96 -3.50", "Zn 0.09 4.05 -2.93 → 0.02 3.85 -2.85", "Zn 1.78 0.96 -2.83 → 1.92 1.05 -2.92", "Zn -1.73 2.97 0.09 → -1.76 2.86 0.05", "O 1.57 2.84 -3.35 → 1.62 2.89 -3.44", "Zn -1.65 -2.75 -0.17 → -1.74 -2.98 -0.27", "Zn -0.01 -1.88 2.47 → 0.09 -1.96 2.70", "Zn 1.63 2.90 -0.12 → 1.72 2.88 -0.10", "Zn -3.24 0.06 -0.16 → -3.44 0.00 -0.12", "Zn -1.64 0.96 2.51 → -1.71 1.03 2.66", "O -3.23 0.05 1.84 → -3.23 0.06 1.86", "O -3.24 -1.79 -0.80 → -3.25 -1.84 -0.77", "Zn 1.65 1.01 2.47 → 1.61 1.00 2.44", "Zn 1.61 -2.76 -0.17 → 1.57 -2.80 -0.14", "Zn -0.03 -1.73 -2.73 → -0.02 -1.74 -2.70", "Zn 3.23 0.04 -0.16 → 3.16 0.03 -0.18"]}, "run_times": ["r²SCAN single point, in the DFT code, 2 runs (97 atoms): 13 to 14 s each on 16 vCPUs (AMD EPYC).", "HSE06 single point, in the DFT code, 2 runs (97 atoms): 67 s each on 16 vCPUs (AMD EPYC).", "RPA+ single point on r²SCAN's orbitals, in the DFT code, 2 runs (97 atoms): 1,975 to 2,058 s each on 32 vCPUs (AMD EPYC).", "RPA+ single point on HSE06's orbitals, in the DFT code, 2 runs (97 atoms): 2,186 to 2,539 s each on 32 vCPUs (AMD EPYC).", "CCSD(T) within RPA+ single point on HSE06's orbitals, in the DFT code, 2 runs (97 atoms): 5,571 to 6,253 s each on 32 vCPUs (AMD EPYC)."]}